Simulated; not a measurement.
{"formula": "Cs2Mg(SCN)4·2H2O", "space_group": "C2/c", "property": "electric field gradients and quadrupole couplings", "method": {"name": "r²SCAN+rVV10", "program": "dft", "known_error": "In our tests on 74 crystals, 83 quadrupole couplings of various elements lay typically 10% from the measured ones, and within 25% four times in five, though small ones can be far off."}, "notes": ["The gradients are for atoms at rest. Vzz is the tensor's principal value of largest size. A coupling is the size of eQVzz/h, for the isotope's tabulated quadrupole moment Q (Stone, IAEA, INDC(NDS)-0833, 2021). A site's number counts its element's sites in the structure's order.", "Our tests had no ²H, and no ¹⁴N in a molecule. Where water or a CH₃, NH₃ or NH₄ group turns, a measured coupling is an average, and can be far smaller.", "The remaining notes are on the crystal's structure and ground state.", "The gap in r²SCAN+rVV10 is typically 20 to 30% too narrow, by our tests."], "values": {"sites": {"Cs": {"Vzz_1e21_V_per_m2": 3.83, "asymmetry": 0.58, "isotope": "133Cs", "quadrupole_coupling_size_MHz": 0.318, "highest_NQR_line_MHz": 0.066}, "Mg": {"Vzz_1e21_V_per_m2": -0.89, "asymmetry": 0.63, "isotope": "25Mg", "quadrupole_coupling_size_MHz": 4.27, "highest_NQR_line_MHz": 1.2}, "C1": {"Vzz_1e21_V_per_m2": -3.49, "asymmetry": 0.05}, "C2": {"Vzz_1e21_V_per_m2": -3.37, "asymmetry": 0.01}, "O": {"Vzz_1e21_V_per_m2": -15.2, "asymmetry": 0.77, "isotope": "17O", "quadrupole_coupling_size_MHz": 9.4, "highest_NQR_line_MHz": 2.58}, "N1": {"Vzz_1e21_V_per_m2": -3.39, "asymmetry": 0.19, "Vzz_axis": "towards a neighbouring C", "isotope": "14N", "quadrupole_coupling_size_MHz": 1.68, "highest_NQR_line_MHz": 1.34}, "N2": {"Vzz_1e21_V_per_m2": -3.84, "asymmetry": 0.15, "Vzz_axis": "towards a neighbouring C", "isotope": "14N", "quadrupole_coupling_size_MHz": 1.9, "highest_NQR_line_MHz": 1.49}, "H1": {"Vzz_1e21_V_per_m2": 3.75, "asymmetry": 0.12, "isotope": "2H", "quadrupole_coupling_size_MHz": 0.259, "highest_NQR_line_MHz": 0.202}, "H2": {"Vzz_1e21_V_per_m2": 4.13, "asymmetry": 0.1, "isotope": "2H", "quadrupole_coupling_size_MHz": 0.286, "highest_NQR_line_MHz": 0.222}, "S1": {"Vzz_1e21_V_per_m2": 21.2, "asymmetry": 0.09, "isotope": "33S", "quadrupole_coupling_size_MHz": 35.6, "highest_NQR_line_MHz": 17.8}, "S2": {"Vzz_1e21_V_per_m2": 20.8, "asymmetry": 0.04, "isotope": "33S", "quadrupole_coupling_size_MHz": 35.0, "highest_NQR_line_MHz": 17.5}}}, "structure": {"cell": {"a": 15.512, "b": 11.355, "c": 11.187, "beta": 133.22}, "sites": [["Cs", "8f", 0.1472, 0.3679, 0.1597], ["Mg", "4a", 0, 0, 0], ["C", "8f", 0.0973, 0.2413, 0.4668], ["C", "8f", 0.2422, 0.1211, 0.117], ["O", "8f", 0.1078, 0.0525, 0.7471], ["N", "8f", 0.0553, 0.1512, 0.4578], ["N", "8f", 0.1484, 0.0911, 0.0616], ["H", "8f", 0.108, 0.1349, 0.772], ["H", "8f", 0.1119, 0.0067, 0.8238], ["S", "8f", 0.1267, 0.3417, 0.8045], ["S", "8f", 0.1523, 0.3674, 0.4817]], "relaxed_in": "r²SCAN+rVV10", "starting_structure": "a calculated one from the Materials Cloud three-dimensional crystals database, as copied in the data set Massive Atomic Diversity"}, "ground_state": {"method": "r²SCAN+rVV10", "program": "dft", "energy_above_hull_meV_per_atom": 99, "magnetic_order": "none"}, "notes_on_the_results": {"notes": ["By Löwdin's projections, N1's p orbital along the axis of Vzz holds 1.47 electrons, and the two across it 1.27 each on average; N2's p orbital along the axis of Vzz holds 1.47 electrons, and the two across it 1.25 each on average. These counts move charge from anions to cations, so they compare only between sites with like neighbours, and to about 0.03 electron. In our tests such counts followed large changes of a gradient, but not always those of about 10%."]}, "run_times": {"this_property": ["r²SCAN+rVV10 single point with electric field gradients (42 atoms, 60 k-points): 25 s on 16 vCPUs (AMD EPYC).", "r²SCAN+rVV10 single point (42 atoms, 60 k-points): 36 s on 16 vCPUs (AMD EPYC).", "Together these used 16 vCPU-minutes."]}}